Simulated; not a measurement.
{"formula": "SrGaAlS4", "space_group": "P4/nbm", "property": "lattice thermal conductivity", "of": {"temperature_K": 600}, "method": {"name": "the phonons' Boltzmann equation with three-phonon, four-phonon and isotope scattering, and wave-like tunnelling between branches, on forces from r²SCAN", "program": "The DFT code, phono3py 4.13 and FourPhonon 1.3, with our own scripts for the force constants", "known_error": "In our test of r²SCAN near 300 K on 44 crystals that are bonded in three dimensions, it lay typically 13% above single crystals' measured values and 50% above polycrystals', and one in ten was off by a factor of 2."}, "notes": ["The crystal is taken as perfectly ordered, and any mixing of its elements on one kind of site, as in a solid solution, would usually lower the conductivity, and greatly if their masses differ widely.", "The conductivity is a mean over directions, for the perfect lattice as it is at 0 K, whether or not that survives to this temperature.", "The force constants were fitted to the forces in 72 randomly displaced supercells, with Born charges found by perturbation theory with r²SCAN.", "The strongest bonds set the cubic forces' share, which says little of a loosely held atom.", "The carriers' medians are weighted by the heat that each mode carries, and that of the free path needn't be the product of the other two. These medians follow whichever modes still carry the heat, so more scattering can raise them.", "The carriers' speed along a direction is only its part that way, and the figures that name no direction are of the mean.", "Branches are counted from the lowest at each wavevector.", "The phonons' mesh has 441 wavevectors, and a listed mode's share of the heat is that of all its equivalent wavevectors together. The modes nearest Γ also stand for the longer waves that the mesh misses, so their shares, and those of the lowest frequencies, depend on the mesh.", "Tunnelling between branches is in the conductivity, and is left out of the shares of the heat and of the medians.", "Wavevectors q are in the reciprocal axes of the conventional cell.", "The remaining notes are on the crystal's structure and ground state.", "The gap in r²SCAN is typically 20 to 30% too narrow, by our tests."], "structure": {"origin_choice": 2, "cell": {"a": 7.487, "c": 5.948}, "sites": [["Sr", "2a", 0.25, 0.25, 0], ["Ga", "2d", 0.75, 0.25, 0.5], ["Al", "2c", 0.75, 0.25, 0], ["S", "8m", 0.0873, 0.9127, 0.2445]], "relaxed_in": "r²SCAN", "starting_structure": "a calculated one, made by putting other elements into a structure from the Materials Project or the Crystallography Open Database and relaxing it with the learned potential PET-OMat"}, "values": {"conductivity_W_per_m_K": 1.9, "conductivity_by_axis_W_per_m_K": {"a": 1.1, "b": 1.1, "c": 3.5}, "isotopically_pure_conductivity_W_per_m_K": 1.9, "conductivity_in_100_nm_grains_W_per_m_K": 1.6, "conductivity_by_axis_within_one_100_nm_grain_W_per_m_K": {"a": 0.94, "b": 0.94, "c": 3.0}, "frequency_below_which_heat_is_carried_in_100_nm_grains_cm-1": {"50%": 83, "90%": 209}, "percent_of_heat_by_the_lowest_three_branches_in_100_nm_grains": 43, "lattice_thermal_diffusivity_mm2_per_s": 1.1, "isochoric_heat_capacity_MJ_per_m3_K": 1.68, "heat_carriers": {"median_free_path_nm": 7.8, "median_speed_km_per_s": 2.6, "median_lifetime_ps": 2.4, "percent_of_heat_capacity_that_carries_half_the_heat": 2.1}, "heat_carriers_along_the_best_direction": {"median_speed_km_per_s": 3.1, "median_lifetime_ps": 2.1, "percent_of_heat_capacity_that_carries_half_the_heat": 1.7}, "heat_carriers_along_the_worst_direction": {"median_speed_km_per_s": 1.7, "median_lifetime_ps": 4.3, "percent_of_heat_capacity_that_carries_half_the_heat": 0.5}, "frequency_below_which_heat_is_carried_cm-1": {"50%": 65, "90%": 199}, "percent_of_heat_by_frequency_cm-1": {"0 to 25": 12, "25 to 50": 28, "50 to 75": 15, "75 to 100": 7, "100 to 125": 5, "125 to 150": 8, "150 to 175": 5, "175 to 200": 9, "200 to 225": 4, "225 to 250": 3, "over 250": 3}, "percent_of_heat_by_branch": {"1": 14, "2": 18, "3": 19, "4": 5, "5": 2, "6": 1, "7 to 42": 41}, "modes_that_carry_the_most_heat": [{"branch": 3, "at": "q = (0, 0, 1/9)", "equivalent_wavevectors": 2, "frequency_cm-1": 38, "speed_km_per_s": 5.8, "lifetime_ps": 29, "percent_of_heat": 5.7}, {"branch": 3, "at": "q = (1/7, 0, 1/9)", "equivalent_wavevectors": 8, "frequency_cm-1": 44, "speed_km_per_s": 4.9, "lifetime_ps": 9.6, "percent_of_heat": 4.8}, {"branch": 2, "at": "q = (1/7, 0, 0)", "equivalent_wavevectors": 4, "frequency_cm-1": 17, "speed_km_per_s": 2.6, "lifetime_ps": 35, "percent_of_heat": 3.0}, {"branch": 1, "at": "q = (1/7, 0, 0)", "equivalent_wavevectors": 4, "frequency_cm-1": 16, "speed_km_per_s": 2.5, "lifetime_ps": 32, "percent_of_heat": 2.4}, {"branch": 2, "at": "q = (1/7, 0, 1/9)", "equivalent_wavevectors": 8, "frequency_cm-1": 28, "speed_km_per_s": 3.1, "lifetime_ps": 12, "percent_of_heat": 2.2}, {"branch": 3, "at": "q = (1/7, 0, 0)", "equivalent_wavevectors": 4, "frequency_cm-1": 28, "speed_km_per_s": 4.3, "lifetime_ps": 8.6, "percent_of_heat": 2.0}, {"branch": 3, "at": "q = (1/7, 1/7, 1/9)", "equivalent_wavevectors": 8, "frequency_cm-1": 50, "speed_km_per_s": 4.3, "lifetime_ps": 5.5, "percent_of_heat": 1.9}, {"branch": 1, "at": "q = (1/7, 0, 1/9)", "equivalent_wavevectors": 8, "frequency_cm-1": 23, "speed_km_per_s": 2.5, "lifetime_ps": 14, "percent_of_heat": 1.9}], "heat_capacity_weighted_anharmonic_linewidth_percent_of_frequency": 3.8, "cubic_forces_at_classical_thermal_displacements_percent_of_harmonic": 23, "four_phonon_percent_of_heat_carrying_phonons_scattering": 14, "tunnelling_percent_of_conductivity": 11}, "ground_state": {"method": "r²SCAN", "program": "dft", "energy_above_hull_meV_per_atom": 21, "magnetic_order": "none"}, "notes_on_the_results": {"notes": ["The conductivity would be 18% higher without four-phonon scattering, and unchanged in the relaxation-time approximation.", "Our own correction for the longest sound waves, which phono3py's mesh samples poorly, gives 11% of the conductivity.", "The grains' walls are taken to scatter every phonon. The conductivity in grains includes 0.21 W/(m K) of tunnelling, which was calculated again with the walls' scattering added to the modes' widths. The values by axis within one grain include tunnelling.", "Tunnelling isn't calculated again for the mean values without four-phonon scattering and with one isotope of each element, but is held at 0.21 W/(m K).", "By the fitted force constants, the lowest optical mode at Γ is 59 cm⁻¹, moving the atoms mostly along c, with 93% of its kinetic energy on Sr; and the lowest mode of the waves that double the cell, at X, is 51 cm⁻¹, moving the atoms mostly perpendicular to c, with 35% of its kinetic energy on S, 31% on Sr and 26% on Ga. A mode can be low because its atoms are heavy, so these shares needn't show which atom is held most loosely.", "A separate calculation of its harmonic spectrum, by frozen waves, found no imaginary mode at its own wavevectors."]}, "run_times": {"this_property": ["Drawing of randomly displaced supercells: 2 s on 4 vCPUs (AMD EPYC).", "r²SCAN single point, 72 runs: from 6 s (56 atoms, 4 k-points) to 24 s (70 atoms, 12 k-points) on 16 vCPUs, summing to 14 min.", "r²SCAN single point, 4 runs (42 atoms, 6 k-points): 14 to 17 s each on 4 vCPUs (AMD EPYC), summing to 61 s.", "r²SCAN DFPT permittivity and Born charges with their ground state (14 atoms, 36 k-points, further k-points of its own for the field's response): 14 s on 16 vCPUs (AMD EPYC).", "phono3py and FourPhonon, phonon Boltzmann transport with three-phonon scattering and randomly sampled four-phonon processes, after a fit of force constants to given forces (14 atoms, 441 three-phonon q-points): 1.9 min on 16 vCPUs (AMD EPYC).", "Together these used 4.5 vCPU-hours."]}}